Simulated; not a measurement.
{"formula": "TlAlSe2", "space_group": "C2/c", "property": "orbital make-up of the electronic states", "method": {"name": "r²SCAN+rVV10, with Löwdin's projections of the states", "program": "our DFT code", "known_error": "In our tests on 61 crystals, our DFT code and VASP agreed within 0.05 eV on a centre and 1 point on a share nine times in ten, but another choice of orbitals often changes a share by 10 to 60% of itself, and typically moves a centre by 0.1 eV, or by 0.3 for an early metal's d and 0.7 for a metal's p."}, "notes": ["Our DFT code projects the states on free atoms' orbitals, made orthogonal by Löwdin's method, and our own script averages over energy, so counts and shares are approximate.", "A shell's centre is the mean energy of the middle 80% of its filled states, over all its element's atoms, and its marks are the means around their 10% and 90% points. Its count includes its share of the bonds, so a formally empty shell has one too.", "Energies are from the valence-band top, and states are counted down to −17 eV. A shell may have gaps between its marks, so its centre is a mean and needn't be a level. Weight in a distant band can pull a mark far out, and the centre too.", "The shares of the highest filled and the lowest empty state are means over any states that are degenerate with them. Those within 0.3 eV can differ, since a flatter band nearby can outweigh that state.", "The rest of the states lies in shells that aren't named, such as most elements' outer s, or in no orbital, as between the atoms.", "These states are calculated without spin–orbit coupling, which would split Se 4p and Tl 6p.", "The remaining notes are on the crystal's structure and ground state.", "The gap in r²SCAN+rVV10 is typically 20 to 30% too narrow, by our tests.", "With spin–orbit coupling a gap in r²SCAN+rVV10 is usually too narrow, so it needn't be nearer the real one than the gap without."], "caution": "The crystal's structure or ground state is in some doubt; see the notes after the results.", "structure": {"cell": {"a": 10.74, "b": 10.735, "c": 15.628, "beta": 100.29}, "sites": [["Tl", "8f", 0.0399, 0.1915, 0.3892], ["Tl", "8f", 0.2156, 0.4411, 0.1177], ["Al", "8f", 0.101, 0.1874, 0.6617], ["Al", "8f", 0.1461, 0.4342, 0.8401], ["Se", "4e", 0, 0.4323, 0.25], ["Se", "4e", 0, 0.9474, 0.25], ["Se", "8f", 0.0457, 0.3112, 0.9347], ["Se", "8f", 0.2049, 0.0634, 0.5687], ["Se", "8f", 0.242, 0.1902, 0.2477]], "relaxed_in": "r²SCAN+rVV10", "starting_structure": "a calculated one from the Materials Project"}, "values": {"filled_shells": {"Tl 6s": {"electrons_per_atom": 1.9, "centre_eV": -4.42, "lower_mark_eV": -6.0, "upper_mark_eV": -1.1}, "Tl 6p": {"electrons_per_atom": 0.9, "centre_eV": null, "lower_mark_eV": null, "upper_mark_eV": -1.1}, "Al 3p": {"electrons_per_atom": 1.7, "centre_eV": null, "lower_mark_eV": null, "upper_mark_eV": -1.8}, "Se 4p": {"electrons_per_atom": 4.6, "centre_eV": -2.28, "lower_mark_eV": -5.2, "upper_mark_eV": -0.8}}, "shares_within_0.3_eV_of_the_valence_band_top_percent": {"Se 4p": 72, "Tl 6s": 21, "Tl 6p": 3, "Al 3p": 1, "the rest": 3}, "shares_within_0.3_eV_of_the_conduction_band_bottom_percent": {"Tl 6p": 56, "Al 3p": 18, "Se 4p": 5, "Tl 6s": 1, "the rest": 19}, "shares_of_the_highest_filled_state_percent": {"Se 4p": 74, "Tl 6s": 23, "Tl 6p": 1, "the rest": 2}, "shares_of_the_lowest_empty_state_percent": {"Tl 6p": 57, "Al 3p": 19, "Se 4p": 3, "the rest": 20}}, "ground_state": {"method": "r²SCAN+rVV10", "program": "our DFT code", "energy_above_hull_meV_per_atom": 0, "magnetic_order": "none"}, "notes_on_the_results": {"notes": ["Part of Tl 6p lies far down, among the s bands, which pull its lower mark down to −12.8 eV, and can pull its centre too, which comes out at −3.89 eV, so neither is given as a value.", "Part of Al 3p lies far down, among the s bands, which pull its lower mark down to −12.8 eV, and can pull its centre too, which comes out at −5.84 eV, so neither is given as a value.", "The remaining notes are on the crystal's structure and ground state.", "The ground state's band edges weren't searched for again with spin–orbit coupling, so its gap with that may be too wide."]}, "run_times": {"this_property": ["Our DFT code, r²SCAN+rVV10 single point with density of states (32 atoms, 48 k-points, 256-point k-mesh for the density of states): 2.4 min on 16 vCPUs (Intel Xeon)."]}}